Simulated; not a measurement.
{"formula": "K3Na3CoF8", "space_group": "R-3m", "property": "refractive index and optical absorption", "method": {"name": "r²SCAN+U by independent particles, moved to HSE06's gap, without excitons, local fields, phonons or spin–orbit coupling", "program": "dft", "known_error": "We have no test on magnets, and in our tests on 54 other crystals with direct gaps over 1.2 eV, it missed the refractive index measured below the gap by 3% on average."}, "notes": ["In a magnet one shift for all transitions is crude, and those within an ion's own shell, which colour many such crystals, are missing.", "The onsets share the error of HSE06's gap. In our tests on 44 magnetic insulators of 3d metals, HSE06 missed the measured gap, mostly an edge of absorption, by 0.7 eV on average, and was usually too wide.", "The remaining notes are on the crystal's structure and ground state.", "In our tests on five chlorides and bromides, the gap in r²SCAN with a U was up to 1.5 eV too narrow. We have tested no fluoride, whose gap may be several eV too narrow.", "r²SCAN+U can choose the wrong magnetic order, or give one to a crystal that really has none."], "caution": "Some of these results are doubtful; see the notes after them.", "values": {"refractive_index_at_long_wavelengths": 1.38, "electronic_permittivity": 1.91, "refractive_index_at_589_nm": 1.39, "birefringence_at_long_wavelengths": 0.003, "birefringence_at_589_nm": 0.003, "abbe_number": 86, "onset_of_direct_absorption_at_1_per_μm_eV": 7.28, "onset_above_band_gap_eV": 2.26, "onset_of_direct_absorption_at_10_per_μm_eV": 8.01, "direct_absorption_at_589_nm_per_μm": 0, "efficiency_of_an_ideal_solar_cell_0.5_μm_thick_by_direct_absorption_percent": 0.0}, "structure": {"cell": {"a": 6.736, "c": 17.851}, "sites": [["K", "9d", 0.5, 0, 0.5], ["Na", "9e", 0.5, 0, 0], ["Co", "3a", 0, 0, 0], ["F", "6c", 0, 0, 0.2625], ["F", "18h", 0.1483, 0.8517, 0.0636]], "relaxed_in": "r²SCAN+U (U = 2.3 eV on Co)", "starting_structure": "a calculated one from the Alexandria database"}, "ground_state": {"method": "r²SCAN+U", "program": "dft", "energy_above_hull_meV_per_atom": 47, "magnetic_order": "ferromagnetic", "kind_of_order_is_decided_in_this_method": false}, "notes_on_the_results": {"notes": ["Those differ slightly, which adds to the error of any difference between the runs, and can by itself fail a check.", "Every transition is moved up by 1.05 eV, which makes the least direct gap 5.09 eV, as in HSE06. The band gap in HSE06 is 5.02 eV, and without a phonon or the flip of a spin nothing is absorbed between the two.", "The transition across r²SCAN+U's least direct gap, at Γ, is forbidden or nearly so: its Kane energy 2|p|²/m is under 0.01 eV. The first transition at that point whose mean Kane energy is 1 eV or more lies 2.74 eV higher.", "Direct absorption that is under 1 per μm, but can still matter in a thick piece, begins at the least direct gap of 5.09 eV.", "Some polarisation reaches 1 per μm at 7.23 eV, and at 7.52 eV all of them do, a spread of 0.30 eV. By axis, it is first reached at 7.23 eV across c and 7.52 eV along c.", "Up to 12 eV, the mean ε₂, smoothed by 0.1 eV, has peaks of 0.77 at 8.9 eV, 0.96 at 10.1 eV, 0.87 at 10.6 eV and 1.1 at 11.6 eV.", "The remaining notes are on the crystal's structure and ground state.", "The magnetic order is undecided, since the lowest states are too close to rank with confidence."]}, "run_times": {"this_property": ["HSE06 single point with band energies (15 atoms, 3×3×3 k-mesh, bands at 3 k-points, spin-polarised): 60 s on 16 vCPUs (Intel Xeon).", "PBEsol+U single point (15 atoms, 16 k-points, spin-polarised): 14 s on 4 vCPUs (Intel Xeon).", "PBEsol+U search for the lowest filling of the orbitals (15 atoms, 16 k-points, spin-polarised, light settings): 2.5 min on 4 vCPUs (Intel Xeon).", "PBEsol+U single point, 5 runs (15 atoms, 16 k-points, spin-polarised): 17 to 18 s each on 4 vCPUs (Intel Xeon), summing to 87 s.", "HSE06 single point with band energies (15 atoms, 3×3×3 k-mesh, bands at 3 k-points, spin-polarised): 43 s on 16 vCPUs (Intel Xeon).", "r²SCAN+U single point with independent-particle optics (15 atoms, 6×6×6 k-mesh, 119 bands, k·p interpolation between the k-points, spin-polarised): 41 s on 16 vCPUs (Intel Xeon).", "r²SCAN+U single point with independent-particle optics (15 atoms, 6×6×6 k-mesh, 1 k-point for the optics, 33 empty bands, spin-polarised): 27 s on 16 vCPUs (Intel Xeon).", "Together these used 62 vCPU-minutes."]}}